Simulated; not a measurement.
{"formula": "Ag2Hf(BO3)2", "space_group": "C2/m", "property": "relaxed structure and formation energy", "method": {"name": "r²SCAN", "program": "our DFT code", "known_error": "On oxides and halides in our tests, it missed measured formation enthalpies by 0.07 eV per atom and volumes by 1% on average. Its competing phases and elements may have used one too. Put on one zero, their energies agreed within 0.13 meV per atom in nine of ten, but about one magnetic run in fifty ended in another state."}, "notes": ["A learned potential took the relaxation's first steps, and DFT finished it. No distortion of lower symmetry was looked for, except any that an order of spins or orbitals brings, so the crystal may be unstable against one.", "The values with spin–orbit coupling rest on a further run, with no atom moved. All the others leave it out.", "The hull is built from a list of measured and predicted phases of these elements, in the same method. Most of those were relaxed by a learned potential and then loosely by DFT, which in a few left the potential's cell as it was.", "In our tests the cohesive energies of 22 transition metals missed by 0.4 eV per atom on average, and a compound carries its elements' errors in proportion.", "A label such as O1 counts that element's sites, in the structure's order.", "The formation energy is relative to fcc Ag, hcp Hf, α-rhombohedral B and O₂ molecules.", "Our list of phases has no other structure of this formula, so none was compared.", "r²SCAN puts Cu's and Ag's filled d levels too high, so such a compound's gap is typically 0.8 to 1.5 eV too narrow, and can close."], "values": {"formation_energy_eV_per_atom": -2.221, "energy_above_hull_meV_per_atom": 41, "cohesive_energy_eV_per_atom": 6.0, "band_gap_eV": 1.79, "gap_is_direct": false, "least_direct_gap_eV": 2.02, "density_g_per_cm3": 6.58, "volume_Å3_per_atom": 11.74, "magnetic_order": "none", "formation_energy_with_spin_orbit_eV_per_atom": -2.218, "band_gap_with_spin_orbit_eV": 1.77, "least_direct_gap_with_spin_orbit_eV": 2.0, "dimensions_of_bonding": 3, "is_polar": false, "nearest_neighbours_Å": {"B–O": 1.36, "Hf–O": 2.05, "Ag–O": 2.55}, "neighbours": {"Ag": "8 O at 2.55 to 2.84 Å and 1 Ag at 2.84 Å [1 more O at 3.28 Å]", "Hf": "6 O (2 at 2.05 and 4 at 2.08 Å) [HfO₆ octahedron]", "B": "3 O (1 at 1.36 and 2 at 1.38 Å)", "O1": "1 B at 1.36 Å, 1 Hf at 2.05 Å (B–O–Hf 158°) and 2 Ag at 2.81 Å", "O2": "1 B at 1.38 Å, 1 Hf at 2.08 Å (B–O–Hf 136°) and 3 Ag (1 at 2.55, 1 at 2.57 and 1 at 2.84 Å)"}, "shortest_distances_of_other_pairs_Å": {"Ag–B": 2.97, "Ag–Hf": 3.51}, "lowest_mixture_of_other_formulas": [{"formula": "Ag3B5O9", "space_group": "P2_12_12_1", "share_of_atoms": 0.515, "formation_energy_eV_per_atom": -1.956, "structure_is_from": "the Materials Project"}, {"formula": "HfO2", "space_group": "P2_1/c", "share_of_atoms": 0.273, "formation_energy_eV_per_atom": -3.802, "structure_is_from": "the Materials Project"}, {"formula": "Ag3BO3", "space_group": "R-3c", "share_of_atoms": 0.212, "formation_energy_eV_per_atom": -1.028, "structure_is_from": "the Materials Project"}], "energy_above_that_mixture_meV_per_atom": 41}, "structure": {"cell": {"a": 9.038, "b": 5.243, "c": 6.574, "beta": 123.99}, "sites": [["Ag", "4i", 0.1891, 0, 0.6345], ["Hf", "2a", 0, 0, 0], ["B", "4i", 0.4357, 0, 0.2233], ["O", "4i", 0.2727, 0, 0.1878], ["O", "8j", 0.0218, 0.2746, 0.2434]], "relaxed_in": "r²SCAN", "before_relaxation": {"source": "a calculated one from the Alexandria database", "space_group": "C2/m", "cell": {"a": 9.091, "b": 5.286, "c": 6.723, "beta": 123.38}, "sites": [["Ag", "4i", 0.1879, 0, 0.6237], ["Hf", "2a", 0, 0, 0], ["B", "4i", 0.4328, 0, 0.2168], ["O", "4i", 0.2698, 0, 0.1808], ["O", "8j", 0.0197, 0.2749, 0.2373]]}}, "repeats": [{"of": "relaxation and ground state", "report": ["VASP relaxed Ag₂Hf(BO₃)₂ again in r²SCAN, from our DFT code's structure but with its own starting spins, with VASP's own PAW files and energies of the elements. Our DFT code's values are in brackets.", "It has space group C2/m, with a = 9.039 Å (9.038 Å), b = 5.238 Å (5.243 Å), c = 6.582 Å (6.574 Å), β = 124.07° (123.99°), and no atom shifted by more than 0.010 Å within the cell.", "Formation energy: −2.229 eV per atom (−2.221).", "Volume: 11.73 Å³ per atom (11.74).", "Gap: 1.78 eV (1.79)."], "run_times": {"this_calculation": ["The learned potential PET-OMat, finite-difference Hessian to precondition DFT's relaxation (11 atoms): 15 s on 4 vCPUs (AMD EPYC)."]}}], "notes_on_the_results": {"notes": ["No moments survive from a start with parallel spins.", "The band gap is indirect, from a point near k = (0.76, 0, −0.61) to Γ. The least direct gap lies at Γ. Here k is in the reciprocal axes of the conventional cell."]}, "run_times": {"relaxation_and_ground_state": ["The learned potential PET-MAD, first guess at the structure, which DFT may not use (11 atoms): 15 s on 4 vCPUs (Intel Xeon).", "Our DFT code, r²SCAN single point, 3 runs (11 atoms): from 7 s (48 k-points) to 17 s (294 k-points) on 4 vCPUs (AMD EPYC), summing to 32 s.", "Our DFT code, r²SCAN relaxation (11 atoms, 75 k-points, 7 steps): 14 s on 4 vCPUs (AMD EPYC).", "Our DFT code, r²SCAN single point with band energies, 3 runs (11 atoms, 72 k-points): from 8 s (bands at 15 k-points) to 14 s (bands at 133 k-points) on 4 vCPUs (AMD EPYC), summing to 34 s.", "Our DFT code, r²SCAN+SOC single point with band energies (11 atoms, 48 k-points, bands at 13 k-points): 8 s on 16 vCPUs (AMD EPYC).", "Together these used 8.5 vCPU-minutes."]}}